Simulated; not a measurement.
{"formula": "Y5CoGa2", "space_group": "Pbam", "property": "orbital make-up of the electronic states", "method": {"name": "r²SCAN, with Löwdin's projections of the states", "program": "our DFT code", "known_error": "In our tests on 61 crystals, our DFT code and VASP agreed within 0.05 eV on a centre and 1 point on a share nine times in ten, but another choice of orbitals often changes a share by 10 to 60% of itself, and typically moves a centre by 0.1 eV, or by 0.3 for an early metal's d and 0.7 for a metal's p."}, "notes": ["Our DFT code projects the states on free atoms' orbitals, made orthogonal by Löwdin's method, and our own script averages over energy, so counts and shares are approximate.", "A shell's centre is the mean energy of the middle 80% of its filled states, over all its element's atoms, and its marks are the means around their 10% and 90% points. Its count includes its share of the bonds, so a formally empty shell has one too.", "Energies are from the Fermi level, and states are counted down to −12 eV, or −17 for Y 4d, Ga 4s and Ga 4p. A shell may have gaps between its marks, so its centre is a mean and needn't be a level. Weight in a distant band can pull a mark far out, and the centre too.", "Densities of states are of both spins, and are converged to about 5%, except beside narrow peaks and in dips. Those at the Fermi level are averaged over about 0.1 eV, so beside a steep edge they take in its tail.", "The rest of the states lies in shells that aren't named, such as most elements' outer s, or in no orbital, as between the atoms. Most metals' empty p shells aren't projected on, so their neighbours' counts and shares take in part of that weight.", "The d shell of Y is wide enough to take in part of the neighbours' states, so its weight in the filled states and at the Fermi level can be too high.", "The remaining notes are on the crystal's structure and ground state.", "r²SCAN puts the magnetic metals Cr, Fe and Co too low in energy beside many of their compounds, so one that has been made can seem unstable, most of all where that element is among its competing phases.", "r²SCAN can give a metal moments that are too large, or that the real one lacks, and can choose the wrong order."], "caution": "The crystal's structure or ground state is in some doubt; see the notes after the results.", "structure": {"cell": {"a": 6.871, "b": 12.213, "c": 4.696}, "sites": [["Y", "2a", 0, 0, 0], ["Y", "4g", 0.1328, 0.2879, 0], ["Y", "4h", 0.1795, 0.586, 0.5], ["Co", "2c", 0, 0.5, 0], ["Ga", "4h", 0.1009, 0.8404, 0.5]], "relaxed_in": "r²SCAN", "starting_structure": "a guess, made by putting other elements into a known structure and scaling its cell"}, "values": {"filled_shells": {"Y 4d": {"electrons_per_atom": 2.0, "centre_eV": -1.46, "lower_mark_eV": -4.2, "upper_mark_eV": -0.3}, "Co 3d": {"electrons_per_atom": 7.8, "centre_eV": -1.89, "lower_mark_eV": -2.7, "upper_mark_eV": -0.9}, "Ga 4s": {"electrons_per_atom": 1.2, "centre_eV": -6.12, "lower_mark_eV": -6.8, "upper_mark_eV": -4.3}, "Ga 4p": {"electrons_per_atom": 2.5, "centre_eV": -1.49, "lower_mark_eV": -3.1, "upper_mark_eV": -0.4}}, "states_at_the_fermi_level_per_eV_per_atom": 0.5, "mean_states_per_eV_per_atom_in_ranges_from_the_fermi_level": {"−1.5 to 0 eV": 1.05, "−0.3 to 0 eV": 0.64, "0 to 0.3 eV": 0.53, "0 to 1.5 eV": 0.85}, "shares_at_the_fermi_level_percent": {"Y 4d": 62, "Ga 4p": 21, "Co 3d": 5, "Ga 4s": 1, "the rest": 11}, "states_at_the_fermi_level_per_eV_per_atom_of_its_element": {"Y 4d": 0.5, "Co 3d": 0.19, "Ga 4s": 0.015, "Ga 4p": 0.42}}, "ground_state": {"method": "r²SCAN", "program": "our DFT code", "energy_above_hull_meV_per_atom": 49, "magnetic_order": "antiferromagnetic", "kind_of_order_is_decided_in_this_method": false}, "notes_on_the_results": {"notes": ["Within 1.5 eV of the Fermi level the density of states, per eV and atom and averaged over about 0.1 eV, is highest (1.48) at −1.20 eV. It stays above half of that from −1.73 to −0.28 eV, which reaches beyond those 1.5 eV. Within 1.5 eV of the Fermi level it is lowest (0.47) at +0.05 eV.", "The remaining notes are on the crystal's structure and ground state.", "The magnetic order is undecided, since the lowest states are too close to rank with confidence."]}, "run_times": {"this_property": ["Our DFT code, r²SCAN single point with density of states (32 atoms, 120 k-points, 420-point k-mesh for the density of states, spin-polarised): 11 min on 16 vCPUs (AMD EPYC)."]}}